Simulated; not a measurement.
{"formula": "AgRuO3", "space_group": "R-3c", "property": "lattice thermal conductivity", "of": {"temperature_K": 300}, "method": {"name": "the phonons' Boltzmann equation by relaxation times, with three-phonon and isotope scattering but none by spins, and wave-like tunnelling between branches, on forces from r²SCAN", "program": "The DFT code and phono3py 4.13, with our own scripts for the force constants", "known_error": "In our tests near 300 K, some in PBEsol, crystals that were too anharmonic for this method or had imaginary modes came out at 0.3 to 4 times the measured value."}, "notes": ["The crystal is taken as perfectly ordered, and any mixing of its elements on one kind of site, as in a solid solution, would usually lower the conductivity, and greatly if their masses differ widely.", "The forces are those of the antiferromagnetic state that was calculated, at 0 K. Heat that the spins carry is left out, and so is their scattering of phonons. That scattering would lower the lattice's part, above all where the spins are disordered. In our test at 300 K, MnF₂, MnO and MnTe, and NiO and Fe₂O₃ with a U, came out at 0.7 to 1.4 times their measured conductivities, but Cr₂O₃ at 3.4 times.", "Wavevectors q are in the reciprocal axes of the conventional cell.", "The remaining notes are on the crystal's structure and ground state.", "r²SCAN can choose the wrong magnetic order, or give one to a crystal that really has none."], "caution": "Some of these results are doubtful; see the notes after them.", "structure": {"cell": {"a": 5.23, "c": 32.234}, "sites": [["Ag", "12c", 0, 0, 0.0694], ["Ru", "12c", 0, 0, 0.1687], ["O", "36f", 0.006, 0.3833, 0.0331]], "relaxed_in": "r²SCAN", "starting_structure": "a calculated one from the Open Quantum Materials Database"}, "values": {"conductivity_W_per_m_K": null}, "ground_state": {"method": "r²SCAN", "program": "dft", "energy_above_hull_meV_per_atom": 0, "magnetic_order": "antiferromagnetic"}, "notes_on_the_results": {"notes": ["The conductivity isn't settled, since the fitted force constants give imaginary phonons, among them one of 3i cm⁻¹ at q = (0, 0, 1), a wave that triples the cell (in the Brillouin zone of R-3c), moving the atoms mostly perpendicular to c, with 41% of its kinetic energy on Ru, 39% on Ag and 19% on O, which may be the fit's error or a real instability.", "With the imaginary modes simply left out, phono3py gives 1.5 W/(m K) at 300 K, as a mean over directions, with principal values from 0.82 to 1.9. That is by relaxation times and tunnelling, and without four-phonon scattering. It may be far off, and counts as no value. In our test in DFT, five real crystals with modes of up to 110i cm⁻¹ came out at 0.3 to 1.9 times their measured conductivities.", "Its harmonic spectrum, by frozen waves, leaves it unsettled whether any mode is imaginary. The lowest came out at 4i cm⁻¹ at q = (0, 0, 3/2).", "The remaining notes are on the crystal's structure and ground state.", "Without a U, the gap in r²SCAN of a compound with moments on an open d shell can be several times too narrow.", "The ground state leaves out spin–orbit coupling, which is strong on Ru, and can change or remove the moments, and with them the order and any gap."]}, "run_times": {"this_property": ["Drawing of randomly displaced supercells: 1 s on 4 vCPUs (AMD EPYC).", "r²SCAN single point, 74 runs (spin-polarised): from 18 s (60 atoms, 2×2×2 k-mesh) to 96 s (100 atoms, 12 k-points) on 16 vCPUs (AMD EPYC), summing to 57 min.", "PBEsol+U single point, 9 runs (20 atoms, spin-polarised): from 7 s (25 k-points, light settings) to 39 s (200 k-points) on 4 vCPUs (AMD EPYC), summing to 3.0 min.", "PBEsol+U relaxation (20 atoms, 100 k-points, spin-polarised, 5 steps): 11 s on 16 vCPUs (AMD EPYC).", "PBEsol+U search for the lowest filling of the orbitals (20 atoms, 16 k-points, spin-polarised, light settings): 9 s on 4 vCPUs (AMD EPYC).", "PBEsol+U single point with band energies, 2 runs (20 atoms, 196 k-points, spin-polarised): 17 s (bands at 12 k-points) and 29 s (bands at 69 k-points) on 16 vCPUs (AMD EPYC).", "PBEsol+U DFPT permittivity and Born charges with their ground state (20 atoms, 196 k-points, further k-points of its own for the field's response, spin-polarised): 4.2 min on 16 vCPUs (AMD EPYC).", "phono3py, harmonic phonons, after a fit of force constants to given forces (20 atoms, 441 q-points): 90 s on 16 vCPUs (Intel Xeon).", "phono3py, phonon Boltzmann transport by relaxation times with three-phonon scattering, after a fit of force constants to given forces (20 atoms, 441 q-points): 3.2 min on 16 vCPUs (Intel Xeon).", "Together these used 18 vCPU-hours."]}}